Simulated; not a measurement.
{"material": "amorphous SiO₂/largely crystalline HfO₂ with an oxide layer of 75% Ce and 25% Nb", "family": "dipole layers between amorphous silica and largely crystalline hafnia", "design": {"dopant": "Nb", "codopant": "Ce", "share": 75}, "added_cations_1e14_per_cm2": {"Ce": 5.44, "Nb": 1.81}, "method": "Learned potentials made this structure. NEP89 quenched the two films, and PET-MAD relaxed them, and then, with every mass set to 25 u, melted the middle of the stack at 5000 K, held it at 3200 K for 4.5 ps, cooled it to 1400 K in 9 ps and then to 100 K, and relaxed it. r²SCAN at 500 eV (PAW, Γ point, dipole correction) then relaxed it for up to 12 steps, towards 0.12 eV/Å. Atoms tagged 0 stayed where the potentials put them, and those tagged 2 moved as one body. The undoped stacks' and crystalline oxides' values were calculated beforehand in the DFT code, with the same PAW files. A threshold shift is the vacuum step of a blank, which is the same stack with a layer of HfO₂, less this stack's.", "check_against_measurements": "This method missed its check: for six elements, differences between mean shifts were 0.32 V off, where 0.25 was allowed and predicting no change gives 0.44. That supports a large change's direction, and not its size. The other quantities are unchecked. No measured shift was compared for Ce. No measured shift was compared for Nb.", "limits": "There is no silicon channel, gate metal or fixed charge, and the layer was put at the interface by hand. The potentials have no explicit long-range electrostatics. PET-MAD's energies favour large dipoles more than r²SCAN's do, so it probably exaggerates differences between layers. The slab's free faces can set its gap. The melt's height is fixed by an assumed volume for each oxide, which the added thickness mostly repeats.", "note": "This is one small glass. Its step scatters from glass to glass by 0.6 to 1.2 V, depending on the layer, so only the mean of many is a prediction. A state's shares are as the DFT code divides it among the atoms, and another division would give other shares.", "zero_of_the_shifts": "The blank only adds HfO₂ to HfO₂, which should shift nothing, yet its vacuum step lies 0.26 ± 0.05 V from that of the stack with no layer, for an unknown cause. So the zero of these shifts is unsure by about that much, and those from the blank were mostly more negative than the measured ones.", "threshold_shift_of_all_cells_V": {"mean": -0.548, "standard_error": 0.058, "cells": 121, "mean_from_the_stack_with_no_layer": -0.285}, "r2SCAN": {"vacuum_step_hafnia_less_silica_eV": -1.095, "slab_gap_eV": 1.779, "highest_filled_state_shares": {"O": 0.94, "Si": 0.0, "Hf": 0.05, "Ce": 0.01, "Nb": 0.0}, "lowest_empty_state_shares": {"O": 0.04, "Si": 0.0, "Hf": 0.0, "Ce": 0.95, "Nb": 0.0}, "threshold_shift_V": 0.088, "largest_force_left_eV_per_angstrom": 0.683, "dopants": {"Ce": {"effective_coordination_number": 5.18, "oxygen_bond_angstrom": 2.247, "share_of_its_oxygens_on_Si": 0.37, "share_of_its_oxygens_on_Hf": 0.41}, "Nb": {"effective_coordination_number": 4.19, "oxygen_bond_angstrom": 1.899, "share_of_its_oxygens_on_Si": 0.2, "share_of_its_oxygens_on_Hf": 0.6}}, "Si_O_Si_bridges": 44, "oxygens_on_one_Si": 8, "O_O_bonds": 0}, "structure_from_the_learned_potentials": {"cell_angstrom": [10.5, 10.5, 30.0], "elements": "O Si O Si O O O O O O Si O Si O O O O Si O Si O O O Si O O Si O O O O Si Si Si O O Si O Si O O O O O O O Si Si Si O Si O Si Si O Si O O O O Si O Si Si O O O O O O Si O O Hf O O Hf Hf Hf Hf O Hf O O Hf O Hf Hf Hf Hf O Hf O O O Hf O O Hf Hf O O O O O O O O O O O Hf Hf O O O O O Hf O Hf Hf O Hf Hf O O O Hf O O O O O O O Hf O O O O O O O Ce Nb Nb O O O O Ce Ce O O O O Ce O Ce O O O O O O O Ce O", "tags": "0111001110100100101001000110011000001110001100011101000001111011111110112112122221121222211112211221122221221212112122212112111222211211111212111111111111111111111111111", "positions_angstrom": [[3.092, 1.121, 7.851], [9.861, 8.723, 11.56], [5.2, 6.092, 10.219], [5.702, 9.435, 12.376], [2.183, 6.984, 6.06], [3.866, 6.94, 8.101], [1.618, 2.213, 9.887], [0.062, 7.752, 10.506], [3.442, 1.329, 11.542], [9.058, 6.115, 8.769], [3.292, 10.253, 11.13], [5.565, 9.463, 7.693], [1.804, 0.98, 8.817], [0.139, 5.17, 10.553], [3.583, 2.873, 6.037], [0.832, 9.074, 6.699], [6.879, 3.635, 10.602], [8.568, 6.41, 7.259], [2.289, 10.224, 9.816], [7.041, 9.083, 8.255], [3.903, 4.361, 8.334], [9.373, 10.037, 10.726], [1.005, 6.893, 8.372], [4.42, 4.039, 6.82], [9.868, 6.897, 6.37], [5.861, 7.804, 12.367], [7.798, 10.297, 10.641], [9.535, 0.22, 5.691], [8.294, 2.97, 8.32], [1.09, 1.492, 12.429], [4.852, 9.802, 11.022], [8.001, 0.454, 6.223], [0.483, 0.132, 6.425], [3.167, 1.306, 6.246], [6.786, 10.088, 5.485], [8.024, 4.979, 6.636], [2.497, 5.43, 11.786], [6.044, 5.228, 12.602], [7.069, 4.069, 12.177], [7.524, 7.674, 7.501], [7.779, 2.079, 6.045], [0.487, 0.898, 7.872], [7.164, 9.028, 9.833], [8.47, 4.933, 12.18], [7.997, 10.326, 7.752], [5.934, 3.531, 7.027], [3.774, 6.914, 6.456], [8.019, 2.714, 9.896], [2.136, 2.283, 11.455], [8.758, 7.903, 12.377], [7.532, 3.424, 6.968], [3.767, 6.266, 12.435], [3.947, 5.738, 9.207], [5.308, 9.598, 6.096], [4.627, 8.132, 5.745], [0.841, 7.464, 6.848], [4.285, 0.281, 5.678], [6.951, 2.818, 13.178], [7.162, 10.174, 12.118], [0.307, 9.448, 12.671], [0.219, 0.483, 13.321], [4.343, 5.45, 5.992], [10.462, 6.45, 9.556], [5.26, 6.396, 11.834], [9.371, 2.922, 10.765], [0.156, 3.866, 12.964], [2.573, 3.796, 11.849], [2.654, 5.775, 10.194], [7.464, 1.21, 10.012], [1.712, 0.873, 5.614], [9.841, 4.23, 11.642], [9.239, 0.984, 13.652], [3.648, 3.068, 22.508], [6.512, 8.257, 18.845], [0.904, 0.026, 14.771], [8.849, 8.314, 24.462], [3.782, 3.045, 20.244], [10.146, 3.063, 24.091], [2.234, 8.316, 22.99], [4.898, 3.064, 24.092], [6.369, 10.064, 22.7], [3.55, 2.942, 16.496], [5.14, 8.221, 20.332], [8.898, 6.562, 22.505], [3.984, 10.1, 20.392], [8.849, 1.316, 24.462], [10.146, 6.563, 24.09], [10.147, 10.062, 24.091], [7.483, 1.313, 22.987], [1.382, 8.295, 19.121], [2.591, 4.588, 17.412], [1.207, 1.127, 19.025], [4.808, 1.307, 16.147], [8.898, 10.062, 22.505], [3.6, 8.316, 24.466], [3.889, 6.459, 20.449], [4.545, 2.768, 18.365], [3.599, 4.82, 24.467], [2.233, 4.816, 22.991], [8.667, 3.097, 20.386], [7.425, 1.898, 16.266], [0.79, 4.814, 24.513], [3.599, 1.317, 24.465], [8.849, 4.815, 24.463], [1.121, 6.565, 22.702], [5.474, 10.066, 13.833], [8.9, 3.064, 22.504], [6.042, 8.313, 24.51], [2.372, 1.377, 17.181], [6.371, 3.063, 22.702], [2.673, 9.954, 18.768], [4.897, 10.063, 24.092], [3.674, 10.331, 16.9], [2.459, 1.094, 20.794], [6.042, 1.313, 24.513], [7.714, 9.944, 18.719], [1.12, 3.064, 22.703], [1.12, 10.066, 22.702], [7.484, 4.813, 22.987], [0.22, 9.741, 19.825], [2.233, 1.315, 22.991], [8.851, 6.361, 20.378], [7.955, 8.306, 20.759], [7.483, 8.314, 22.987], [8.862, 10.254, 20.347], [7.754, 6.614, 18.727], [2.902, 6.42, 15.394], [3.648, 10.065, 22.507], [4.897, 6.563, 24.091], [6.37, 6.563, 22.7], [3.649, 6.566, 22.507], [0.159, 6.826, 19.583], [7.643, 1.312, 20.875], [0.791, 8.314, 24.515], [1.421, 6.113, 12.786], [4.833, 4.789, 20.194], [1.177, 4.954, 18.982], [2.543, 8.306, 20.859], [5.171, 9.951, 18.282], [0.791, 1.313, 24.515], [4.982, 1.31, 20.37], [6.042, 4.812, 24.513], [7.685, 3.223, 18.634], [7.65, 4.836, 20.951], [8.555, 7.147, 14.372], [10.28, 9.923, 16.236], [3.88, 5.999, 16.897], [9.128, 4.987, 15.009], [5.125, 7.214, 17.688], [8.645, 9.402, 15.558], [2.371, 5.003, 20.834], [6.383, 1.504, 18.17], [2.14, 8.122, 13.965], [10.245, 0.753, 17.475], [10.32, 4.835, 17.408], [2.321, 3.411, 14.989], [2.704, 6.652, 18.711], [0.855, 4.852, 14.781], [10.038, 4.532, 20.141], [7.168, 1.031, 14.369], [2.82, 9.25, 12.315], [7.483, 6.634, 16.033], [4.925, 4.599, 16.324], [10.006, 1.613, 20.019], [3.192, 9.049, 15.557], [0.709, 8.646, 17.216], [0.169, 7.28, 14.763], [8.232, 4.855, 16.966], [1.876, 3.026, 19.287]]}, "structure_after_r2SCAN": {"cell_angstrom": [10.5, 10.5, 30.0], "elements": "O Si O Si O O O O O O Si O Si O O O O Si O Si O O O Si O O Si O O O O Si Si Si O O Si O Si O O O O O O O Si Si Si O Si O Si Si O Si O O O O Si O Si Si O O O O O O Si O O Hf O O Hf Hf Hf Hf O Hf O O Hf O Hf Hf Hf Hf O Hf O O O Hf O O Hf Hf O O O O O O O O O O O Hf Hf O O O O O Hf O Hf Hf O Hf Hf O O O Hf O O O O O O O Hf O O O O O O O Ce Nb Nb O O O O Ce Ce O O O O Ce O Ce O O O O O O O Ce O", "tags": "0111001110100100101001000110011000001110001100011101000001111011111110112112122221121222211112211221122221221212112122212112111222211211111212111111111111111111111111111", "positions_angstrom": [[3.092, 1.121, 7.851], [9.814, 8.753, 11.469], [5.188, 6.078, 10.237], [5.612, 9.399, 12.298], [2.183, 6.984, 6.06], [3.866, 6.94, 8.101], [1.618, 2.199, 9.895], [0.039, 7.733, 10.486], [3.4, 1.237, 11.561], [9.058, 6.115, 8.769], [3.231, 10.168, 11.104], [5.565, 9.463, 7.693], [1.804, 0.98, 8.817], [0.158, 5.098, 10.44], [3.583, 2.873, 6.037], [0.832, 9.074, 6.699], [6.788, 3.64, 10.538], [8.568, 6.41, 7.259], [2.239, 10.194, 9.789], [7.041, 9.083, 8.255], [3.903, 4.361, 8.334], [9.326, 10.096, 10.674], [1.005, 6.893, 8.372], [4.42, 4.039, 6.82], [9.868, 6.897, 6.37], [5.814, 7.77, 12.363], [7.74, 10.307, 10.611], [9.535, 0.22, 5.691], [8.294, 2.97, 8.32], [1.056, 1.467, 12.434], [4.789, 9.715, 10.927], [8.001, 0.454, 6.223], [0.483, 0.132, 6.425], [3.167, 1.306, 6.246], [6.786, 10.088, 5.485], [8.024, 4.979, 6.636], [2.458, 5.364, 11.773], [6.091, 5.24, 12.623], [7.083, 4.072, 12.1], [7.524, 7.674, 7.501], [7.779, 2.079, 6.045], [0.487, 0.898, 7.872], [7.141, 9.014, 9.83], [8.442, 4.998, 11.962], [7.997, 10.326, 7.752], [5.934, 3.531, 7.027], [3.774, 6.914, 6.456], [7.922, 2.689, 9.859], [2.129, 2.235, 11.458], [8.602, 8.019, 12.189], [7.532, 3.424, 6.968], [3.74, 6.146, 12.477], [3.947, 5.738, 9.207], [5.308, 9.598, 6.096], [4.627, 8.132, 5.745], [0.841, 7.464, 6.848], [4.285, 0.281, 5.678], [7.074, 2.798, 13.068], [7.067, 10.19, 12.08], [0.291, 9.427, 12.578], [0.386, 0.374, 13.375], [4.343, 5.45, 5.992], [10.462, 6.434, 9.533], [5.211, 6.348, 11.848], [9.279, 2.866, 10.716], [0.016, 3.79, 12.843], [2.569, 3.738, 11.857], [2.66, 5.748, 10.196], [7.334, 1.199, 9.973], [1.712, 0.873, 5.614], [9.794, 4.204, 11.501], [9.458, 0.692, 14.096], [3.055, 2.991, 22.157], [5.98, 8.177, 18.688], [1.148, -0.237, 14.728], [8.255, 8.237, 24.112], [3.184, 3.003, 19.947], [9.552, 2.986, 23.74], [1.641, 8.239, 22.639], [4.304, 2.987, 23.741], [5.776, 9.987, 22.35], [3.109, 2.826, 16.251], [4.6, 8.202, 20.186], [8.304, 6.486, 22.154], [3.387, 9.987, 20.075], [8.255, 1.239, 24.112], [9.552, 6.486, 23.74], [9.553, 9.986, 23.741], [6.889, 1.236, 22.636], [0.796, 8.214, 18.753], [2.199, 4.47, 17.245], [0.665, 1.052, 18.696], [4.327, 1.173, 15.978], [8.304, 9.985, 22.154], [3.006, 8.239, 24.115], [3.371, 6.42, 20.064], [4.082, 2.75, 18.122], [3.006, 4.743, 24.116], [1.64, 4.74, 22.64], [8.084, 3.032, 20.035], [7.002, 1.744, 16.085], [0.196, 4.737, 24.162], [3.006, 1.24, 24.114], [8.256, 4.738, 24.112], [0.527, 6.488, 22.351], [5.331, 10.026, 13.74], [8.306, 2.987, 22.153], [5.449, 8.236, 24.16], [1.889, 1.342, 16.966], [5.777, 2.986, 22.351], [2.095, 9.858, 18.435], [4.303, 9.986, 23.741], [3.138, 10.18, 16.623], [1.856, 1.001, 20.463], [5.448, 1.236, 24.162], [7.135, 9.887, 18.421], [0.526, 2.987, 22.352], [0.527, 9.989, 22.352], [6.89, 4.736, 22.636], [-0.358, 9.663, 19.467], [1.639, 1.238, 22.64], [8.315, 6.27, 20.064], [7.358, 8.228, 20.422], [6.889, 8.237, 22.637], [8.318, 10.207, 20.016], [7.283, 6.582, 18.394], [2.261, 6.164, 15.205], [3.055, 9.988, 22.156], [4.303, 6.486, 23.74], [5.776, 6.486, 22.349], [3.055, 6.49, 22.156], [-0.396, 6.755, 19.296], [7.038, 1.253, 20.492], [0.198, 8.237, 24.164], [1.316, 6.066, 12.659], [4.263, 4.702, 19.984], [0.636, 4.89, 18.677], [1.966, 8.229, 20.496], [4.578, 9.797, 18.035], [0.198, 1.236, 24.164], [4.375, 1.216, 20.042], [5.448, 4.736, 24.162], [7.082, 3.183, 18.302], [7.077, 4.765, 20.6], [8.14, 7.057, 14.05], [9.848, 9.856, 15.784], [3.37, 5.91, 16.702], [8.659, 4.975, 14.765], [4.567, 6.856, 17.907], [8.156, 9.267, 15.256], [1.811, 4.939, 20.49], [5.79, 1.395, 18.025], [1.918, 7.964, 13.882], [9.758, 0.603, 17.072], [9.896, 4.783, 17.045], [1.871, 3.266, 14.802], [2.079, 6.579, 18.375], [0.433, 4.782, 14.708], [9.438, 4.459, 19.746], [7.015, 0.936, 14.289], [2.787, 9.15, 12.275], [6.894, 6.533, 15.737], [4.439, 4.57, 16.053], [9.394, 1.528, 19.613], [3.217, 8.476, 15.607], [0.241, 8.572, 16.819], [-0.267, 7.28, 14.448], [7.659, 4.875, 16.68], [1.272, 2.955, 19.009]]}, "run_times": ["melt and quench of 2 cells with the learned potential PET-MAD, 64 runs (169 atoms): 2,095 to 5,695 s each on 4 vCPUs (AMD EPYC, Intel Xeon).", "r²SCAN relaxation, 127 runs (169 atoms): 546 to 6,864 s each on 16 vCPUs (AMD EPYC, Intel Xeon).", "HSE06 single point, 4 runs (169 atoms): 672 to 1,962 s each on 16 vCPUs (AMD EPYC, Intel Xeon).", "r²SCAN relaxation, with no result as it passed its time limit: 21,604 s on 16 vCPUs (Intel Xeon)."]}